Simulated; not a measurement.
{"formula": "Zn4Si2O7(OH)2·H2O", "space_group": "Imm2", "property": "the elastic constants, and the bulk, shear and Young's moduli", "method": {"name": "small strains, starting from the crystal as relaxed in MS2", "program": "VASP 6.6.1", "run_in": "MS2", "as_run": ["VASP strained the relaxed crystal, in MS2."], "in_general": "The cell is strained slightly along each independent direction, its atoms are relaxed, and the elastic constants are read from the stresses, in the ground state's own method and magnetic order. The moduli are Hill's means for a dense polycrystal at 0 K. They say how a perfect crystal gives at first, and nothing of when it yields or breaks. Our DFT code, VASP or ABINIT gives the forces and stresses, and our own scripts fit the constants to them. Outside our DFT code they also relax the atoms, and they correct VASP's stress for its cutoff."}, "notes": ["VASP strained the relaxed crystal, in MS2."], "values": {"bulk_modulus_in_GPa": 85, "shear_modulus_in_GPa": 25, "Young's_modulus_in_GPa": 69}, "structure": {"cell": {"a": 8.407, "b": 10.735, "c": 5.091}, "sites": [["Zn", "8e", 0.2033, 0.1623, 0], ["H", "4c", 0.3771, 0, 0.1719], ["H", "4c", 0.411, 0, 0.6456], ["Si", "4d", 0, 0.1464, 0.5067], ["O", "2a", 0, 0, 0.593], ["O", "2b", 0, 0.5, 0.0244], ["O", "4c", 0.3041, 0, 0.025], ["O", "4d", 0, 0.1658, 0.1907], ["O", "8e", 0.1605, 0.2057, 0.6344]], "relaxed_in": "MS2", "starting_structure": "a measured one from the Crystallography Open Database"}, "notes_on_the_results": {"notes": ["Elastic constants in GPa (atoms relaxed under strains of about 1%, x along a and y in the plane of a and b): C₁₁ = 112, C₁₂ = 86.5, C₁₃ = 55.4, C₂₂ = 151, C₂₃ = 58.1, C₃₃ = 120, C₄₄ = 16.8, C₅₅ = 32.0, C₆₆ = 22.1.", "A polycrystal, by Hill's mean: bulk modulus 85.4 GPa, shear modulus 25.1 GPa, Young's modulus 68.6 GPa, Poisson's ratio 0.37."]}, "run_times": {"this_calculation": ["The learned potential PET-OMat, finite-difference Hessian to precondition DFT's relaxation, 7 runs (20 atoms): 9 to 12 s each on 4 vCPUs (Intel Xeon), summing to 78 s.", "VASP, MS2 relaxation in a fixed cell for the elastic constants, 7 runs (20 atoms, 96 k-points): from 9.5 min (2 steps) to 69 min (15 steps) on 16 vCPUs, summing to 3.4 h.", "Together these used 55 vCPU-hours."]}}